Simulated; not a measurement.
{"material": "amorphous Hf₈₅Al₁₅ oxynitride with 13% N", "nominal_atomic_percent": {"Al": 5.34, "Hf": 30.28, "N": 8.37, "O": 56.01}, "how_its_cells_were_made": "The learned potential PET-MAD-S 1.6 cooled 6 melts of about 102 atoms (starting temperature 4300 to 4500 K) at 95 to 300 K/ps, with its pressure corrected to DFT's, to 45% of their starting temperature, and then to 300 K in a few ps. VASP, in r²SCAN+rVV10 without spin, then relaxed each glass's atoms and volume at 0 K. Springs kept the hot anions from pairing. So fast a quench leaves more disorder than a real glass has, and the composition may really crystallise or unmix.", "cell": "Number 2 of 6. One cell's values scatter about the glass's.", "atoms_in_the_cell": {"Al": 6, "Hf": 30, "N": 8, "O": 57}, "structure": {"method": "A learned potential's quench, last relaxed in r²SCAN+rVV10 by our DFT code.", "cubic_cell_side_angstrom": 10.83, "positions_angstrom": {"Al": [[4.57, 4.87, 9.77], [7.11, 7.13, 2.78], [0.91, 7.46, 8.01], [9.27, 2.11, 4.1], [2.02, 4.08, 7.97], [1.77, 8.71, 10.54]], "Hf": [[6.21, 1.64, 2.43], [6.05, 1.21, 5.53], [8.52, 10.05, 3.44], [4.87, 9.69, 8.53], [4.99, 7.51, 0.74], [7.78, 9.43, 6.9], [9.94, 0.34, 9.55], [3.68, 10.45, 0.94], [7.48, 3.01, 9.92], [5.07, 9.3, 4.26], [4.25, 6.35, 6.81], [0.39, 0.01, 1.92], [2.27, 8.97, 5.84], [10.3, 4.34, 5.81], [4.5, 4.92, 3.39], [7.36, 9.96, 0.01], [9.49, 7.45, 0.69], [9.69, 5.22, 8.95], [10.15, 3.17, 0.74], [1.99, 7.79, 2.75], [8.09, 4.5, 2.87], [6.96, 6.89, 8.76], [2.89, 2.69, 1.23], [10.12, 7.64, 5.6], [10.51, 0.29, 6.27], [4.55, 2.72, 7.84], [1.52, 5.63, 0.22], [7.05, 4.69, 5.91], [2.25, 0.48, 8.81], [3.02, 1.17, 4.37]], "N": [[0.99, 8.1, 4.47], [5.99, 10.15, 6.17], [5.52, 6.36, 10.09], [1.86, 9.48, 1.41], [9.19, 9.57, 5.32], [3.74, 4.75, 8.1], [10.48, 1.22, 0.53], [5.08, 0.67, 3.8]], "O": [[5.33, 9.55, 10.76], [4.39, 8.93, 2.29], [4.73, 1.46, 1.16], [1.01, 4.76, 9.23], [10.09, 0.62, 3.51], [0.56, 6.99, 1.55], [4.72, 0.87, 8.64], [7.16, 5.86, 4.19], [8.81, 4.53, 7.09], [2.58, 2.42, 8.27], [6.98, 9.16, 8.87], [8.4, 3.64, 4.71], [7.68, 1.22, 4.16], [7.36, 0.1, 1.82], [10.18, 2.18, 5.61], [9.95, 5.88, 4.65], [6.23, 3.6, 3.02], [3.21, 9.6, 9.88], [5.6, 6.32, 2.25], [5.12, 7.84, 7.81], [7.89, 3.31, 1.01], [2.05, 1.15, 2.54], [0.41, 0.98, 8.05], [7.8, 0.95, 9.99], [4.13, 1.89, 5.94], [5.5, 3.33, 9.61], [2.58, 1.15, 10.75], [1.19, 3.78, 1.18], [3.15, 9.97, 4.26], [8.89, 7.03, 9.61], [8.17, 7.51, 6.9], [1.54, 0.31, 5.55], [6.2, 5.71, 7.33], [2.44, 7.26, 7.19], [10.16, 5.33, 0.19], [8.55, 6.29, 2.1], [8.95, 0.03, 7.68], [7.27, 8.11, 1.07], [3.54, 3.14, 3.14], [9.52, 3.11, 9.56], [0.42, 8.89, 7.02], [9.26, 9.44, 10.51], [3.42, 4.45, 0.26], [7.7, 4.91, 9.32], [2.96, 7.24, 0.41], [0.81, 10.03, 9.69], [3.12, 10.03, 7.44], [9.78, 9.17, 2.19], [4.08, 7.85, 5.23], [0.88, 7.38, 9.76], [2.95, 6.04, 2.96], [4.85, 4.99, 5.31], [1.3, 4.14, 6.41], [10.61, 6.32, 7.3], [6.97, 8.64, 3.69], [6.4, 2.87, 6.73], [9.73, 3.23, 2.76]]}}, "density": {"method": "The volume that VASP's r²SCAN+rVV10 gave after the learned potential's quench.", "known_error": "It was 4% from the measured density (root mean square) in 45 oxide glasses and dense films.", "g_per_cm3": 8.55}, "thermal_conductivity": {"method": "Calculated by the harmonic theory of Allen and Feldman, in r²SCAN+rVV10 without spin, by our plane-wave PAW DFT code. That relaxed the cell's atoms again at its volume, to 0.003 eV/Å, and found its force constants by perturbation theory, at 500 eV and Γ. They were interpolated to 4×4×4 wavevectors, with the long-ranged forces of the Born charges. A mode's diffusivity sums its couplings to the others by the heat flux, and we gave that sum's delta function a Gaussian's standard deviation of 1.1 meV, which is four spacings of the lower half of the modes. The modes have Bose–Einstein statistics, and the structure is frozen at every temperature. Anharmonicity, the long free paths of sound waves, any electrons' heat and a film's interfaces are left out.", "known_error": "It usually reads low, and it failed its check on films. For about 55 bulk oxide glasses at room temperature, it gave a median 0.8 of the measured value, and 0.65 to 1.1 for eight in ten. About a quarter of those were measured as diffusivities, which we multiplied by our own heat capacities. For 19 oxide and nitride films the median was 0.8 too, but that range was 0.5 to 1.6, and it predicted the changes between one laboratory's films no better than assuming none. In–Zn and In–Ga–Zn oxides read 0.45 to 0.75, and no oxide of Hf or Zr could be checked. Other temperatures are nearly unchecked, and the cold values can be much lower still, as Si₃N₄'s was at 100 K.", "at_300_k_w_per_m_k": 0.802, "along_x_y_and_z_at_300_k_w_per_m_k": [0.804, 0.856, 0.745], "by_temperature_w_per_m_k": {"100 K": 0.393, "150 K": 0.539, "200 K": 0.652, "250 K": 0.738, "300 K": 0.802, "400 K": 0.883, "500 K": 0.93, "600 K": 0.959}}, "dielectric_response": {"method": "Perturbation theory in r²SCAN+rVV10 by our DFT code, on a shifted 2×2×2 mesh, with the ions' part from the harmonic modes at Γ. One soft mode can dominate that part in a cell.", "known_error": "These weren't themselves checked against measurements. In 356 oxide cells both constants were a median 2% above those of a method in VASP, whose static constant erred by about 25% against measured oxides. That one was 1.6 to 1.8 times too high for five of nine films with much La or Zr, and only 0.4 to 0.6 of the four highest measured constants, those of Nb₂O₅, SrTa₂O₆, LaLuO₃ and a bismuth borate.", "electronic_dielectric_constant": 4.39, "static_dielectric_constant": 19.2, "mean_born_charges_e": {"Al": 2.91, "Hf": 4.87, "N": -3.01, "O": -2.45}}, "notes_on_the_results": {"remarks": ["1 of the 6 melts showed Bragg peaks at first, and ended amorphous only when cooled again, faster."]}, "run_times": ["r²SCAN+rVV10 relaxation, perturbation theory with a field and Allen–Feldman sums in our DFT code (101 atoms): 723 s on 16 vCPUs (AMD EPYC)."]}